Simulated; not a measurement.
{"conductor": "Cu (fcc)", "boundary": "Σ17 (410)[001] symmetric tilt boundary", "disorientation_deg": 28.1, "guest": "C", "series": ["The resistance that guests add to the Σ17 (410)[001] symmetric tilt boundary of Cu (fcc)", "The resistance that C adds to conductors' grain boundaries"], "method": "Landauer transmission at zero bias between two semi-infinite perfect crystals, from plane-wave PAW DFT in our DFT code, in r²SCAN, PBEsol and LAK (the meta-GGA of Lebeda, Aschebrock and Kümmel), all on one structure. The junction's potential comes from a slab of 112 atoms, with about 15 Å or more of each crystal, k-points that span 38 Å or more, a Gaussian smearing of 0.1 eV and no search for lower electronic states. Each crystal's potential comes from a bulk run of its own. The plane waves fade out smoothly around 450 eV in r²SCAN, 390 eV in PBEsol and 570 eV in LAK. The conductance per area, G, is averaged over the electrons' energies at 300 K, with the atoms at rest, and is summed over 671 inequivalent k-points in r²SCAN, which the program refined. With G₁ and G₂ the perfect crystals' ballistic conductances, the specific resistance is 1/G − (1/G₁ + 1/G₂)/2, a formula that takes the arriving electrons' directions to be randomised. 1 fΩ m² is 10⁻¹⁵ Ω m². Those sizes and methods are of the cell with 3.79 guests per nm². The clean boundary has the same cutoffs, in its own repeat.", "structure_found_by": "The clean boundary is flat, ordered and at 0 K. 1,750 trials on interatomic potentials, ranked by the learned potential PET-MAD, proposed its forms. r²SCAN relaxed the best in a periodic bicrystal, whose boundaries are about 12 Å apart, and this is the lowest that ended soundly, or the simplest that ties with it. It was then set between two perfect crystals at r²SCAN's lattice, which were held at the offset of that bicrystal's grains, and r²SCAN relaxed the 18 Å between them again, in a slab with about 7 Å or more of each. At 1.26 guests per nm², a learned potential proposed the guest's sites, r²SCAN relaxed 6 of them, and the lowest sound one was taken. Each denser cell starts from that site in a smaller repeat, with no new search, so it needn't be the lowest form at its coverage, and whether it would form wasn't calculated. Every cell was relaxed as a bicrystal with guests at one of its two boundaries, whose grains could part and slide, and then between perfect crystals as the clean one was. The guests are an ordered array, and not a random one. The dilute guest had no moment over 0.1 μB, so no cell has spin.", "tests": "On 15 ordered grain boundaries in 11 conductors, 25 Å of each crystal in the slab changed the resistance by at most 0.5%. Relaxing a region about 10 Å thicker around each of those boundaries changed its resistance by at most 2%. As a second code, SIESTA with TBtrans repeated 200 of our smaller ordered boundaries in PBEsol, on the same structures and by the same formula. Of those, 95 had a guest, and 183 were drawn at random. It gave no result on 2 more. Our DFT code's whole resistance differed from SIESTA's by a median 1.3%, and by at most 20%. In seven null tests, in which the guest was the host's own atom in a shaken supercell, the resistance came within 1.5% of the clean boundary's, and our margin for a real change is twice that. Without the refined run, what the guests add in the main method moved by a median 0.2% of the clean boundary's resistance, and by at most 3%, in 51 cells of 19 cases. A null test at copper's coherent twin was then 3.6% off, so without that run the margin is 7% at a boundary that reflects under a tenth.", "lab_check": "We found no usable measurement of what a known amount of an impurity adds to a boundary's resistance. On elemental metals' clean boundaries this method missed its lab check, as in earlier studies, since real polycrystals resisted up to several times as much.", "the_dilute_site": {"about": "In r²SCAN, PBEsol and RPBE, on r²SCAN's structures, scaled to each method's lattice, at a fixed length and at 0 K. A negative energy favours the boundary over the guest's lowest site in the bulk. In 20 tests, twice the area moved such an energy by about 0.04 eV on average (3 to 6% of the mean size), and by 0.2 eV at most. The lab check above isn't of these energies.", "sort": "an added atom", "distance_from_the_boundary's_plane_A": 0.07, "segregation_energy_eV": {"r²SCAN": -1.0, "PBEsol": -0.98, "RPBE": -0.75}}, "by_coverage": [{"guests_per_nm2": 1.26, "guests'_spacing_along_their_rows_and_between_those_A": [9.1, 8.7], "doubts": ["Some of these results are doubtful; see the notes after them."], "results": {"r²SCAN": {"specific_resistance_fOhm_m2": 0.296, "conductance_per_fOhm_m2": 0.8505, "perfect_crystal's_ballistic_conductance_per_fOhm_m2": 1.14, "percent_of_channels_reflected": 25.2, "program's_estimate_of_the_k_sum's_error_in_the_conductance_percent": 0.7}, "PBEsol": {"specific_resistance_fOhm_m2": 0.29, "conductance_per_fOhm_m2": 0.857, "perfect_crystal's_ballistic_conductance_per_fOhm_m2": 1.14, "percent_of_channels_reflected": 24.8, "program's_estimate_of_the_k_sum's_error_in_the_conductance_percent": 0.7}, "LAK": {"specific_resistance_fOhm_m2": 0.306, "conductance_per_fOhm_m2": 0.8412, "perfect_crystal's_ballistic_conductance_per_fOhm_m2": 1.13, "percent_of_channels_reflected": 25.8, "program's_estimate_of_the_k_sum's_error_in_the_conductance_percent": 0.7}}, "clean_boundary's_specific_resistance_fOhm_m2": {"r²SCAN": 0.129, "PBEsol": 0.128, "LAK": 0.133}, "added_resistance_fOhm_m2": {"r²SCAN": 0.167, "PBEsol": 0.162, "LAK": 0.173}, "added_as_percent_of_the_clean": {"r²SCAN": 129, "PBEsol": 126, "LAK": 130}, "agreement": "All 3 methods with a value have it raise the resistance, by 126% to 130%.", "in_r²SCAN": {"guest's_neighbours_within_1.25_times_its_shortest_bonds_A": {"Cu": [1.95, 1.95, 1.96, 1.96, 1.99, 2.16, 2.39]}, "widening_over_the_clean_boundary_A": 0.04, "grains'_slide_from_the_start_A": 0.01, "largest_change_in_a_distance_under_3.5_A_from_the_start_A": 0.03, "guest's_Bader_charge_e": -1.05}, "notes_on_the_results": {"doubts": ["In r²SCAN and PBEsol and LAK this cell or the clean one lacks the second, refined self-consistent run, so their difference is less sure."]}}, {"guests_per_nm2": 3.79, "guests'_spacing_along_their_rows_and_between_those_A": [3.6, 7.4], "doubts": ["Some of these results are doubtful; see the notes after them."], "results": {"r²SCAN": {"specific_resistance_fOhm_m2": 0.539, "conductance_per_fOhm_m2": 0.7051, "perfect_crystal's_ballistic_conductance_per_fOhm_m2": 1.14, "percent_of_channels_reflected": 38.0, "program's_estimate_of_the_k_sum's_error_in_the_conductance_percent": 0.6}, "PBEsol": {"specific_resistance_fOhm_m2": 0.525, "conductance_per_fOhm_m2": 0.7132, "perfect_crystal's_ballistic_conductance_per_fOhm_m2": 1.14, "percent_of_channels_reflected": 37.5, "program's_estimate_of_the_k_sum's_error_in_the_conductance_percent": 0.6}, "LAK": {"specific_resistance_fOhm_m2": 0.564, "conductance_per_fOhm_m2": 0.6909, "perfect_crystal's_ballistic_conductance_per_fOhm_m2": 1.13, "percent_of_channels_reflected": 39.0, "program's_estimate_of_the_k_sum's_error_in_the_conductance_percent": 0.6}}, "clean_boundary's_specific_resistance_fOhm_m2": {"r²SCAN": 0.129, "PBEsol": 0.128, "LAK": 0.133}, "added_resistance_fOhm_m2": {"r²SCAN": 0.41, "PBEsol": 0.397, "LAK": 0.431}, "added_as_percent_of_the_clean": {"r²SCAN": 317, "PBEsol": 311, "LAK": 324}, "agreement": "All 3 methods with a value have it raise the resistance, by 311% to 324%.", "in_r²SCAN": {"guest's_neighbours_within_1.25_times_its_shortest_bonds_A": {"Cu": [1.84, 1.84, 1.95, 1.99, 2.02, 2.12]}, "widening_over_the_clean_boundary_A": 0.14, "grains'_slide_from_the_start_A": 0.1, "largest_change_in_a_distance_under_3.5_A_from_the_start_A": 0.22, "guest's_Bader_charge_e": -1.08}, "notes_on_the_results": {"doubts": ["In r²SCAN and PBEsol and LAK this cell or the clean one lacks the second, refined self-consistent run, so their difference is less sure."]}}], "the_boundary": {"about": "In r²SCAN, for the clean boundary in the periodic bicrystal. A bond joins atoms within 3.05 Å. An atom is disturbed if its neighbours lie, as a root mean square, over a tenth of the shortest bond from their places in either grain.", "lattice_constants_A": [3.576, 3.576, 3.576], "energy_J_m2": 0.984, "excess_volume_A3_per_A2": 0.25, "repeat's_area_A2": 26.4, "the_boundary's_plane_is": "a mirror", "disturbed_atoms_per_nm2": 26.6, "net_bonds_missing_per_nm2": 11.4, "shortest_distances_A": {"bicrystal": {"Cu–Cu": 2.31}, "bulk": {"Cu–Cu": 2.53}}}, "structure_at_3.79_guests_per_nm2": {"guest's_place_among_the_atoms_between_counted_from_0": 19, "repeat_in_the_plane_A": [[3.5757, 0.0, 0.0], [-1.7878, 7.3714, 0.0]], "lower_crystal": {"fills_the_heights_below_A": 2.957, "vectors_A": [[-3.5757, 0.0, 0.0], [-1.7878, -7.3714, 0.0], [-1.7878, -1.7344, 0.4336]], "atoms_A": [["Cu", 0.002, 4.554, 5.776]]}, "atoms_between_A": [["Cu", 0.002, 0.219, 3.182], ["Cu", 0.002, 5.856, 3.613], ["Cu", 1.79, 4.127, 4.043], ["Cu", 0.002, 2.396, 4.471], ["Cu", 1.79, 0.659, 4.908], ["Cu", 1.79, 6.285, 5.356], ["Cu", 0.002, 4.556, 5.796], ["Cu", 1.79, 2.828, 6.204], ["Cu", 0.002, 1.102, 6.635], ["Cu", 0.002, 6.741, 7.066], ["Cu", 1.79, 4.961, 7.545], ["Cu", 0.002, 3.249, 7.978], ["Cu", 1.79, 1.569, 8.38], ["Cu", 1.79, 7.186, 8.774], ["Cu", 0.002, 5.409, 9.186], ["Cu", 1.79, 3.651, 9.851], ["Cu", 0.002, 1.976, 10.145], ["Cu", 1.79, 0.225, 10.474], ["Cu", 1.79, 5.844, 10.819], ["C", 1.79, 4.215, 11.898], ["Cu", 0.002, 0.514, 12.066], ["Cu", 1.79, 2.238, 12.084], ["Cu", 0.002, 4.048, 12.312], ["Cu", 1.79, 5.726, 13.235], ["Cu", 1.79, 0.124, 13.62], ["Cu", 0.002, 1.908, 14.005], ["Cu", 1.79, 3.563, 14.369], ["Cu", 0.002, 5.292, 14.879], ["Cu", 1.79, 7.069, 15.315], ["Cu", 1.79, 1.443, 15.746], ["Cu", 0.002, 3.153, 16.169], ["Cu", 1.79, 4.875, 16.585], ["Cu", 0.002, 6.62, 17.034], ["Cu", 0.002, 0.986, 17.475], ["Cu", 1.79, 2.721, 17.913], ["Cu", 0.002, 4.453, 18.335], ["Cu", 1.79, 6.181, 18.765], ["Cu", 1.79, 0.548, 19.203], ["Cu", 0.002, 2.286, 19.643], ["Cu", 1.79, 4.019, 20.077], ["Cu", 0.002, 5.751, 20.508], ["Cu", 0.002, 0.113, 20.936]], "upper_crystal": {"fills_the_heights_above_A": 21.16, "vectors_A": [[3.5757, 0.0, 0.0], [1.7878, 7.3714, 0.0], [1.7878, 1.7344, 0.4336]], "atoms_A": [["Cu", 0.002, 4.447, 18.341]]}}, "run_times": ["r²SCAN relaxation between two leads, in our DFT code (73 atoms): 11 s on one H200.", "r²SCAN relaxation of a bicrystal and its third vector, in our DFT code, 2 runs (162 to 163 atoms): 42 to 309 s each on 32 vCPUs (AMD EPYC, AMD EPYC 9755).", "r²SCAN relaxation between two leads, in our DFT code, 2 runs (74 to 220 atoms): 290 to 1,111 s each on 32 vCPUs (AMD EPYC 9755, Intel Xeon).", "r²SCAN transmission in our DFT code, 2 runs (111 to 334 atoms): 91 to 391 s each on one H100.", "PBEsol transmission in our DFT code, 2 runs (111 to 334 atoms): 95 to 325 s each on one H100.", "LAK transmission in our DFT code, 2 runs (111 to 334 atoms): 75 to 465 s each on one H100.", "r²SCAN relaxation of a bicrystal and its third vector, in our DFT code, 2 runs (54 to 55 atoms): 29 to 46 s each on 16 vCPUs (AMD EPYC 9R45, Intel Xeon 6975P-C).", "r²SCAN transmission in our DFT code (112 atoms): 893 s on 32 vCPUs (AMD EPYC).", "PBEsol transmission in our DFT code (112 atoms): 2,486 s on 32 vCPUs (Intel Xeon).", "LAK transmission in our DFT code (112 atoms): 1,552 s on 32 vCPUs (Intel Xeon)."]}